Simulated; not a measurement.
{"formula": "Hg3Te2Cl2", "space_group": "I2_13", "property": "large polarons", "method": {"name": "r²SCAN+rVV10, by Fröhlich's model and Feynman's solution of it, from the band masses, the Born charges and the vibrations at Γ, with the response to a field in r²SCAN", "program": "dft", "known_error": "In our tests on six simple semiconductors and halides, the electrons' coupling lay within 20% of the value that follows from measurements in five (listed by Devreese, arXiv:cond-mat/0004497) and was half of it in CuCl (whose measured phonon we took from memory), and holes, edges of d or f bands and compounds of Pb, Bi or Po weren't tested."}, "notes": ["Spin–orbit coupling is left out. Where an edge is made of the levels of Hg or Te, other than s levels, it can change that carrier's mass severalfold, and the other values change with the mass.", "Masses are in electron masses, at the polar phonons' energy from each band edge, and α is the Fröhlich coupling. The model leaves out short-range forces, which can trap a carrier whatever its α.", "The remaining notes are on the crystal's structure and ground state.", "The gap in r²SCAN+rVV10 is typically 20 to 30% too narrow, by our tests."], "caution": "Some of these results are doubtful; see the notes after them.", "values": {"electron_frohlich_coupling": null, "electron_polaron_binding_meV": null, "electron_polaron_mass_m_e": null, "hole_frohlich_coupling": null, "hole_polaron_binding_meV": null, "hole_polaron_mass_m_e": null, "mean_longitudinal_polar_phonon_meV": null}, "structure": {"cell": {"a": 9.312}, "sites": [["Hg", "12b", 0.3129, 0, 0.25], ["Te", "8a", 0.2861, 0.2861, 0.2861], ["Cl", "8a", 0.0272, 0.0272, 0.0272]], "relaxed_in": "r²SCAN+rVV10", "starting_structure": "a measured one from the Crystallography Open Database"}, "ground_state": {"method": "r²SCAN+rVV10", "program": "dft", "energy_above_hull_meV_per_atom": 0, "magnetic_order": "none"}, "notes_on_the_results": {"notes": ["A polar vibration is so soft that the coupling depends on small errors in the forces. The lowest polar one lies at 12 cm⁻¹, and its kinetic energy is 98% Hg. Adding (2.5 meV)² to the square of each vibration's energy changes the coupling by more than our limit of 8%.", "ε∞ is 6.83 and ε₀ is 20.6, and 1/ε∞ − 1/ε₀, as a mean over directions, is 0.0980. The longitudinal polar modes that screen most lie between 6 and 22 meV. One mean stands for them only roughly. Of all this, only ε∞ counts as a value.", "Electrons, at Γ: the conductivity mass is 0.50, and α uses ⟨√m⟩² = 0.63, over 2 bands. Summed over the polar modes, α is 2.59, and with a mean phonon of 13 meV the length √(ħ/2mω) is 21.4 Å. The polaron is bound by 35.6 meV, and its mass is 0.91. With the band's anisotropy, the coupling is taken to add to the polaron's mass as α = 2.91 would in a round band. The bands' mixing, which is left out, would make the polaron heavier. By direction and band, the masses run from about 0.22 to 5.0 or more, so one mass stands for them only roughly. None of these numbers for the electrons counts as a value, since they rest on that soft vibration.", "Holes, at N: the conductivity mass is 0.97, and α uses ⟨√m⟩² = 2.8. Summed over the polar modes, α is 5.44, and with a mean phonon of 13 meV the length √(ħ/2mω) is 10.2 Å. The polaron is bound by 78.1 meV, and its mass is 2.1. With the band's anisotropy, the coupling is taken to add to the polaron's mass as α = 3.53 would in a round band. By direction and band, the masses run from about 0.98 to 5.8 or more, so one mass stands for them only roughly. None of these numbers for the holes counts as a value, since they rest on that soft vibration, and since in some directions their band turns back short of the energy at which its mass is fitted, which can make the conductivity mass several times too light.", "The lowest vibration at Γ, at 12 cm⁻¹, is too near zero to tell whether the crystal would distort.", "The remaining notes are on the crystal's structure and ground state.", "An estimate puts this formula's other structure higher. It rests on a stored DFT result in the DFT code's r²SCAN, shifted by a fit to the scale of the DFT code's r²SCAN+rVV10. Only the shift depends on a structure that a learned potential relaxed."]}, "run_times": {"this_property": ["r²SCAN+rVV10 finite-difference Γ-point phonons with their ground state (14 atoms, 32 k-points): 53 s on 16 vCPUs (AMD EPYC).", "r²SCAN DFPT permittivity and Born charges with their ground state (14 atoms, 32 k-points, 108-point k-mesh for the density and further k-points of its own for the field's response): 58 s on 16 vCPUs (AMD EPYC).", "r²SCAN+rVV10 single point with band energies, 2 runs (14 atoms, 3×3×3 k-mesh): 19 s (bands at 56 k-points) and 26 s (bands at 105 k-points) on 16 vCPUs (AMD EPYC).", "Together these used 42 vCPU-minutes."]}}